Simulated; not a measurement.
{"formula": "Ca7NiIr2O12", "space_group": "R32", "property": "lattice thermal conductivity", "of": {"temperature_K": 600}, "method": {"name": "the phonons' Boltzmann equation with three-phonon, four-phonon and isotope scattering but none by electrons or spins, and wave-like tunnelling between branches, on forces from r²SCAN+U", "program": "The DFT code, phono3py 4.13 and FourPhonon 1.3, with our own scripts for the force constants", "known_error": "In our tests near 300 K, some in PBEsol, crystals that were too anharmonic for this method or had imaginary modes came out at 0.3 to 4 times the measured value."}, "notes": ["The crystal is taken as perfectly ordered, and any mixing of its elements on one kind of site, as in a solid solution, would usually lower the conductivity, and greatly if their masses differ widely.", "An element's sites are numbered in the order in which the structure lists them.", "The supercells' electrons are smeared by 0.2 eV, which weakens any anomaly that comes from the Fermi surface.", "Wavevectors q are in the reciprocal axes of the conventional cell.", "The values leave out spin–orbit coupling.", "The remaining notes are on the crystal's structure and ground state.", "The magnetic orders were compared without spin–orbit coupling, which is strong on Ir, and can change which is lowest.", "r²SCAN+U can choose the wrong magnetic order, or give one to a crystal that really has none."], "caution": "Some of these results are doubtful; see the notes after them.", "structure": {"cell": {"a": 9.248, "c": 11.048}, "sites": [["Ca", "3a", 0, 0, 0], ["Ca", "9d", 0.6356, 0, 0], ["Ca", "9e", 0.3569, 0, 0.5], ["Ni", "3b", 0, 0, 0.5], ["Ir", "6c", 0, 0, 0.2516], ["O", "18f", 0.03, 0.1833, 0.636], ["O", "18f", 0.031, 0.8396, 0.1458]], "relaxed_in": "r²SCAN+U (U = 2.4 eV on Ni)", "starting_structure": "a calculated one from the Materials Project"}, "values": {"conductivity_W_per_m_K": null}, "ground_state": {"method": "r²SCAN+U", "program": "dft", "energy_above_hull_meV_per_atom": 54, "magnetic_order": "ferrimagnetic"}, "notes_on_the_results": {"notes": ["The conductivity isn't settled, since at 600 K the calculated widths of its phonons are on average 14.2% of their frequencies, and we trust this perturbation theory only up to 8%. The fitted force constants give no imaginary phonon.", "The solution itself came to 1.32 W/(m K), as a mean over directions. That and the figures below may be far off, and count as no values. In our tests, crystals that were too anharmonic mostly came out at 0.4 to 0.9 times their measured conductivities, but CuI at 4 times. The force constants were fitted to the forces in 32 randomly displaced supercells, without the long-range forces of Born charges, which need a gap.", "By direction, the solution came to 1.18 W/(m K) in the plane of a and b, and 1.60 along c.", "The forces are those of the ferrimagnetic state that was calculated, at 0 K. Its spins or orbitals then have less symmetry than the crystal, so the fit averages the force constants over their domains, and misses the harmonic forces by 3.7%. Heat that the spins carry is left out, and so is their scattering of phonons. That scattering would lower the lattice's part, above all where the spins are disordered. In r²SCAN+U the crystal has no gap, or one of under 0.1 eV. Heat that electrons carry, which is most of a good metal's, is left out, and so is their scattering of phonons. In our test, InAs, InSb and black phosphorus, whose calculated gaps are under 0.1 eV, came within 13% of their measured conductivities. Cu, TiC and θ-TaN came within 15% of the lattice's part in published calculations that have that scattering, but W was 4 times as high. Al was about 2 to 3.5 times as high as published even without it. TiN, HfN, TaC and NbC, which were checked for their high values, were 4 to 9 times as high as published lattice parts.", "The heat capacity is 3.17 MJ/(m³ K). In displacements as large as classical thermal motion's, the cubic forces are 21% of the harmonic ones. The strongest bonds set that figure, which says little of a loosely held atom. Over all the modes, most of which carry little heat, the phonons' widths are on average 14.2% of their frequencies. Four-phonon collisions make 17% of the scattering of those that carry the heat.", "Half of the heat is carried by phonons below 58 cm⁻¹, and nine tenths below 320, in a spectrum that reaches 660. Half is carried by free paths of over 6.5 nm, in modes that hold 0.41% of the heat capacity. Half is carried by phonons that are faster than 3.0 km/s, and half by those that live longer than 1.9 ps. These medians follow whichever modes still carry the heat, so more scattering can raise them.", "By frequency, in steps of 100 cm⁻¹ from zero, the shares of the heat are 80, 7, 3, 1, 1 and 5%, with 3% above 600. By branch, counted from the lowest at each wavevector, the first 6 carry 20, 27, 31, 3, 0 and 0%, and the other 60 together 18%.", "These are the 8 modes with the largest shares of the heat on this mesh of 375 wavevectors, each with its number of equivalent wavevectors, its frequency, speed and lifetime, and their joint share: branch 3 at q = (1/5, 0, 0), ×6, 45 cm⁻¹, 5.2 km/s, 3.9 ps, 7.6%; branch 3 at q = (0, 0, 1/5), ×2, 42 cm⁻¹, 6.9 km/s, 7.5 ps, 6.2%; branch 3 at q = (0, 1/5, 1/5), ×6, 59 cm⁻¹, 5.6 km/s, 2.5 ps, 4.7%; branch 2 at q = (1/5, 0, 1/5), ×6, 35 cm⁻¹, 3.3 km/s, 6.4 ps, 4.2%; branch 2 at q = (1/5, 0, 0), ×6, 27 cm⁻¹, 3.2 km/s, 5.1 ps, 3.8%; branch 2 at q = (0, 1/5, 1/5), ×6, 35 cm⁻¹, 3.4 km/s, 5.5 ps, 3.7%; branch 3 at q = (1/5, 0, 1/5), ×6, 60 cm⁻¹, 5.6 km/s, 1.8 ps, 3.3%; branch 1 at q = (1/5, 0, 0), ×6, 21 cm⁻¹, 2.6 km/s, 6.4 ps, 3.1%. The modes nearest Γ also stand for the longer waves that the mesh misses, so their shares, and those of the lowest frequencies, depend on the mesh. The four-phonon rates are sampled at random, so the lifetime and share of a mode that is scattered mostly that way can be far off.", "It would be 11% higher without four-phonon scattering, the same with one isotope of each element, and the same by relaxation times. Tunnelling between modes gives 51% of it, or 0.67 W/(m K), which is left out of the shares of the heat above. Our own correction for the longest sound waves, which phono3py's mesh samples poorly, gives 8% of the conductivity. In grains of 100 nm, whose walls scatter every phonon, it is 1.25 W/(m K), or 95% as much. That includes 0.67 W/(m K) of tunnelling, which was calculated again with the walls' scattering added to the modes' widths. Of the heat in those grains, tunnelling aside, half is carried below 59 cm⁻¹ and nine tenths below 408, and the lowest three branches carry 76%. With tunnelling, the conductivity within such a grain is 1.12 W/(m K) along a, 1.12 along b and 1.49 along c. Tunnelling isn't calculated again for the mean values without four-phonon scattering and with one isotope of each element, but is held at 0.67 W/(m K).", "By the fitted force constants, the lowest optical mode at Γ is 109 cm⁻¹, moving the atoms mostly perpendicular to c, with 65% of its kinetic energy on Ni and 23% on Ca; and the lowest mode of the waves that double the cell, at q = (1/2, 0, 1/2), is 63 cm⁻¹, moving the atoms mostly perpendicular to c, with 39% of its kinetic energy on Ir, 25% on O (20% on O1), 20% on Ca (11% on Ca3) and 16% on Ni. A mode can be low because its atoms are heavy, so these shares needn't show which atom is held most loosely.", "At 600 K its phonons are strongly damped. Heat then also shifts their frequencies, which is left out, and can change the value by a third or more.", "A separate calculation of its harmonic spectrum, by frozen waves, found no imaginary mode at its own wavevectors.", "The remaining notes are on the crystal's structure and ground state.", "A distortion to a lower symmetry strains the crystal by up to 0.7% and shifts atoms by up to 0.05 Å, which is averaged out in the structure that is given.", "The crystal comes out as a metal with its U, which suits insulators: a U favours moments, and an order of charges or orbitals that would open a gap can be missed."]}, "run_times": {"this_property": ["Drawing of randomly displaced supercells: 4 s on 4 vCPUs (Intel Xeon).", "r²SCAN+U single point, 34 runs (spin-polarised): from 3.7 min (132 atoms, 12 k-points) to 17 min (220 atoms, 16 k-points) on 16 vCPUs, summing to 5.4 h.", "r²SCAN+U single point, 2 runs (220 atoms, 36 k-points, spin-polarised): 18 to 26 min each on 32 vCPUs (AMD EPYC).", "phono3py and FourPhonon, phonon Boltzmann transport with three-phonon scattering and randomly sampled four-phonon processes, after a fit of force constants to given forces (22 atoms, 375 three-phonon q-points): 6.6 min on 16 vCPUs (AMD EPYC).", "Together these used 112 vCPU-hours."]}}